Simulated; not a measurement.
{"formula": "CuZr2S4", "space_group": "Fd-3m", "property": "optical response and colour of a metal", "method": {"name": "r²SCAN", "program": "dft", "known_error": "In our tests on 21 metals, its reflectance near 633 nm missed the measured one by 4 percentage points in the median, but by 19 to 28 in copper, TiN and AuAl₂, and in an earlier test by 38 in VN."}, "notes": ["The spectrum is that of independent particles, without local fields or spin–orbit coupling. The free electrons' damping isn't calculated, but taken as 0.1 eV. The transitions between bands are smeared by 0.1 eV, and their lifetimes, which would smooth peaks and dips, are left out.", "A reflectance is a flat surface's at normal incidence, and the colour is that of its mirror reflection in daylight. They and ε are means over polarisations. The film is free-standing and has that mean ε, and the sunlight is AM1.5G. The sphere is far smaller than the wavelength, and a value for a range is a mean over photon energy.", "The lowest plasmon is taken as the first energy at which ε₁ rises through zero with an ε₂ under 2, or under 5 if that zero is sharp. The strongest peak of energy loss can lie far higher. Over 8 eV ε₁ often grazes zero, so the plasmon can be many eV wide, and another zero could have counted. Its energy hasn't been tested against measurement."], "structure": {"origin_choice": 2, "cell": {"a": 10.403}, "sites": [["Cu", "8a", 0.125, 0.125, 0.125], ["Zr", "16d", 0.5, 0.5, 0.5], ["S", "32e", 0.2514, 0.2514, 0.2514]], "relaxed_in": "r²SCAN", "starting_structure": "a calculated one from the Materials Project"}, "values": {"unscreened_plasma_energy_of_free_electrons_eV": 3.2, "lowest_plasmon_eV": 19.6, "interband_onset_eV": null, "reflectance_percent": {"450 nm": 29, "550 nm": 40, "633 nm": 37, "650 nm": 38}, "permittivity_at_633_nm": {"ε1": 7.9, "ε2": 11}, "interband_ε2": {"0.5 eV": 3.8, "0.75 eV": 2.1, "1 eV": 1.8, "1.25 eV": 1.2, "1.5 eV": 1.6, "2 eV": 9.9, "3 eV": 5.0, "5 eV": 5.6}, "colour_CIELAB": {"L*": 68, "a*": -7, "b*": 11, "C*": 13}, "sunlight_absorbed_by_an_opaque_piece_percent": 65, "daylight_through_a_10_nm_film_percent": 39, "absorption_of_a_small_sphere_in_water_um2_per_um3": {"400 to 700 nm": 17, "700 to 1350 nm": 6.6}, "mean_interband_ε2_from_800_to_2500_nm": 1.8}, "ground_state": {"method": "r²SCAN", "program": "dft", "energy_above_hull_meV_per_atom": 0, "magnetic_order": "none"}, "notes_on_the_results": {"notes": ["The mean ε₁ first rises through zero at 1.00 eV, but with an ε₂ of 2.8 that is too damped to count as a plasmon. With such a loss a zero counts only if its width is under a fifth of its energy, and this one's is 0.21 eV, which depends on the assumed damping. The lowest zero that is sharp, or has little loss, is the plasmon at 19.60 eV.", "Up to 8 eV, the mean ε₂ of the transitions between bands has local peaks of 12 at 2.2 eV and 8.7 at 6.5 eV. It is already over 1 at 0.3 eV, the lowest energy that is looked at, so no onset is given. A clear window, in which it stays under 1 just above the plasmon, is looked for only where the plasmon lies under 5 eV.", "Between 0.5 and 5 eV, a small sphere of it in water absorbs with its most prominent peak at 0.90 eV, where its cross-section for each volume is 31 μm² per μm³ and ε is −3.2 + 3.1i. The sphere's plasmon needs ε₁ near −3.5 and a small ε₂."]}, "run_times": {"this_property": ["r²SCAN single point with independent-particle optics (14 atoms, 6×6×6 k-mesh, 101 empty bands): 7.4 min on 4 vCPUs (AMD EPYC)."]}}